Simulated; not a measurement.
{"step": "CH3OH* → CH3O* + H*", "covered_by": "(EtCp)*, 3 in the cell, or 1.9 a nm²", "abbreviations": {"EtCp": "ethylcyclopentadienyl, C7H9"}, "face": "Ir(111)", "about": "Part of a network of reactions for the thermal atomic layer deposition of Ir on itself. The slab was cut from the crystal at rev-vdW-DF2's lattice (a = 3.859 Å), and is 11.1 Å thick, with its lowest 67% of atoms held. In rev-vdW-DF2's tests of this slab with Cl, CO and an adatom, a finer k-mesh than the energies' moved an energy of adsorption by up to 0.02 eV (1.0%), a wider cell (where the site was the same) by 0.05 eV (2.3%), and more held layers by 0.06 eV (2.9%), where the percentages are of those energies' mean size.", "method": "Plane-wave PAW DFT in our DFT code. rev-vdW-DF2 made the structures and vibrations, from starts that learned potentials proposed, and r²SCAN+rVV10, optB88-vdW and RPBE are single points on those structures. optB88-vdW is close kin to rev-vdW-DF2, so their agreement shows little. RPBE has no dispersion, so it binds large fragments too weakly, to the slab and to each other. A star marks what is adsorbed. Energies are electronic, with no zero-point energy unless they say so. PET-MAD ran with D3 dispersion. The slab is Ir150, with its lowest 100 atoms held, in a cell of 1.61 nm² by 30 Å, with a dipole correction. Its k-mesh is 2×2 shifted for structures and 3×3 shifted for energies, which are extrapolated from a Gaussian smearing of 0.2 eV. Each energy had a search for lower electronic states. rev-vdW-DF2's also tested for a magnet, and the other methods have spin only where it found one. In a bond or a structure the slab's atoms are marked (s) and the layer's (l), and z is from the slab's highest atom under the layer alone. Atoms count as bonded within 1.22 times the sum of their covalent radii plus 0.1 Å, and hollows of different stacking aren't told apart. Wavenumbers are with the slab held still, so by the reduced mass the stretch of a bond to one of its atoms is too low, by up to about half where that atom is much the lighter. The layer is held still too, so the stretch of a heavy atom's bond to one of its light atoms can be several times too low. The layer's copies are spectators, and whatever the equation names is added to them. Every structure has that same count, which stay whole on the slab but are arranged anew, and its energy is taken against the layer alone, as its own search arranged it, which needn't be the lowest way. What is added can squeeze the spectators into the rest of a small cell, which can cost more than on a wide face at this coverage. Only a metal atom that is added, bare or in a complex, may bond to spectators, and not if one of its ligands is their like. Any other bond to one counts as another species, and so as another step. Whether such a layer would form, or last at a process's temperature, isn't tested here. Each reactant and product is at its lowest found, in a cell of its own with the whole layer.", "the_layer_alone_in_rev-vdW-DF2": {"copies_by_their_bonds": {"C to 1 Ir (×5)": 3}}, "search": "The learned potential PET-MAD began 18 scans and 40 guesses with the bonds half made, tried tops in 64 further arrangements of the spectators, and refined the lowest. DFT tried 3 of its lowest paths, and a lower one may exist. Moves between sites, of the spectators too, are taken to be faster than the step.", "known_errors": ["Against 15 barriers of small molecules on Ru, Rh, Ir and NiAl, derived from measurements (three are those of functionals that match molecular beams, one of them RPBE), the mean absolute error was 0.41 eV (46% of the mean size) in rev-vdW-DF2, 0.50 (55%) in r²SCAN+rVV10, 0.35 (39%) in optB88-vdW and 0.16 (18%) in RPBE. On average rev-vdW-DF2 put the 7 from the gas 0.56 eV (77%) too low, the 5 splittings on the surface 0.29 eV (31%) too low and the 3 recombinations 0.28 eV (22%) too high. In rev-vdW-DF2, 29 differences between them of over 0.2 eV (0.87 on average) were 58% off, and 86% had the right sign. So rev-vdW-DF2 missed our pass mark (0.2 eV and 25%, with differences under 50% off and 85% right in sign). RPBE met it. Trends between faces are barely tested. No measured case had a halogen, a precursor or a large ligand, or was on Mo or a silicide.", "That check is of clean faces. Among spectators only two values were checked, water's binding among O on Ru and CO's barrier to burning among O on Rh (with 0.44 of a layer, against the measured 0.5), and the mean absolute error was 0.18 eV (20% of the mean size) in rev-vdW-DF2, 0.33 (37%) in r²SCAN+rVV10, 0.18 (21%) in optB88-vdW and 0.27 (30%) in RPBE. These are too few for a pass.", "A lower arrangement may exist. A fragment that is no step's reactant has seldom had such a start.", "Of 161 random states and tops on covered faces, a search twice as long from another seed found one lower by over 0.1 eV for 29 (18%), by 1.12 eV at most, and only a higher one for 25. It found one for 1 of the 2 that had none.", "In 14 random cases with no spin in the narrower cells, VASP's r²SCAN+rVV10 gave the saddles' heights over their two ends within 0.008 eV of this program's on average (1.0% of their mean size), and 0.04 eV at worst."], "outcome": "The top is a saddle that was converged on DFT's forces, with a negative curvature along its mode. DFT relaxations from its two sides gave the structures before and after it. Those could stop at 0.05 eV/Å, so either may be a shelf and no true minimum.", "top_above_the_reactants_eV": {"covered": {"rev-vdW-DF2": 0.64, "r²SCAN+rVV10": 0.59, "optB88-vdW": 0.68, "RPBE": 1.0, "range": "0.41 eV, 56% of their mean size (0.09 eV without RPBE)"}, "clean": {"rev-vdW-DF2": 0.7, "r²SCAN+rVV10": 0.77, "optB88-vdW": 0.73, "RPBE": 0.81}}, "top_above_the_free_molecule_eV": {"covered": {"rev-vdW-DF2": 0.06, "r²SCAN+rVV10": -0.08, "optB88-vdW": 0.02, "RPBE": 1.17, "range": "1.25 eV, 376% of their mean size (0.14 eV without RPBE)", "signs": "differ"}, "clean": {"rev-vdW-DF2": 0.0, "r²SCAN+rVV10": -0.13, "optB88-vdW": 0.01, "RPBE": 0.77}}, "top_above_the_products_eV": {"covered": {"rev-vdW-DF2": 0.46, "r²SCAN+rVV10": 0.52, "optB88-vdW": 0.49, "RPBE": 0.85, "range": "0.39 eV, 67% of their mean size (0.06 eV without RPBE)"}, "clean": {"rev-vdW-DF2": 0.55, "r²SCAN+rVV10": 0.67, "optB88-vdW": 0.56, "RPBE": 0.44}}, "reaction_energy_eV": {"covered": {"rev-vdW-DF2": 0.17, "r²SCAN+rVV10": 0.07, "optB88-vdW": 0.19, "RPBE": 0.14, "range": "0.12 eV, 84% of their mean size (0.12 eV without RPBE)", "signs": "agree"}, "clean": {"rev-vdW-DF2": 0.16, "r²SCAN+rVV10": 0.09, "optB88-vdW": 0.17, "RPBE": 0.36}}, "rise_of_the_top_from_the_clean_face_eV": {"rev-vdW-DF2": 0.06, "r²SCAN+rVV10": 0.05, "optB88-vdW": 0.02, "RPBE": 0.4, "range": "0.38 eV, 287% of their mean size (0.04 eV without RPBE)", "signs": "too near zero to tell"}, "rates": {"about": "By transition-state theory, at kT/h over the highest in free energy of the top and the two sides, with no tunnelling, diffusion or count of equivalent paths. Where two fragments meet, a constant is per site, and is to be multiplied by both coverages. The adsorbate's atoms vibrate harmonically on a rigid slab, with imaginary modes and those under 50 cm⁻¹ raised to that, which understates the entropy of what is loosely bound. They leave out the layer's own vibrations and the entropy of its arrangements.", "°C": [200, 300, 400], "forward": {"rev-vdW-DF2_zero_point_change_to_the_top_eV": -0.16, "rev-vdW-DF2_prefactor_over_the_top_at_300_°C_per_s": "2.6e+11", "log10_rate_constant_per_s": {"rev-vdW-DF2": [6.4, 7.3, 7.9], "r²SCAN+rVV10": [6.9, 7.7, 8.3], "optB88-vdW": [5.9, 6.9, 7.5], "RPBE": [2.5, 4.1, 5.2], "range": [4.4, 3.6, 3.1], "range_without_RPBE": [1.0, 0.8, 0.8]}}, "backward": {"rev-vdW-DF2_zero_point_change_to_the_top_eV": -0.06, "rev-vdW-DF2_prefactor_over_the_top_at_300_°C_per_s": "8.5e+12", "log10_rate_constant_per_s": {"rev-vdW-DF2": [8.6, 9.4, 9.9], "r²SCAN+rVV10": [8.0, 8.9, 9.5], "optB88-vdW": [8.3, 9.1, 9.7], "RPBE": [4.4, 6.0, 7.0], "range": [4.2, 3.4, 2.9], "range_without_RPBE": [0.6, 0.5, 0.4]}}, "from_the_gas": {"about": "Of an ideal gas that is trapped at every collision, and then either leaves or takes this step, on 15 sites a nm². It assumes a free way to where the path begins, which may be a ready hole in the layer, so the real chance may be orders of magnitude lower.", "collisions_per_site_and_s_at_10_Pa": [14000.0, 13000.0, 12000.0], "log10_chance_per_collision_if_the_way_in_is_free": {"rev-vdW-DF2": [-3.3, -3.4, -3.4], "r²SCAN+rVV10": [-1.9, -2.2, -2.3], "optB88-vdW": [-3.0, -3.1, -3.1], "RPBE": [-15.2, -13.2, -11.7], "range": [13.3, 11.0, 9.4], "range_without_RPBE": [1.4, 1.2, 1.1]}}}, "in_rev-vdW-DF2": {"apart": {"CH3OH*": "no bond to the slab", "CH3O*": "O to 1 Ir", "H*": "H to 1 Ir"}, "along_the_path": {"before": {"eV_against_the_top_on_the_structures_mesh": -0.62, "parting_O5–H6_Å": 0.99, "bonded": "no bond to the slab"}, "top": {"eV_against_the_top_on_the_structures_mesh": 0.0, "parting_O5–H6_Å": 1.4, "bonded": "O to 1 Ir; H to 1 Ir"}, "after": {"eV_against_the_top_on_the_structures_mesh": -0.55, "parting_O5–H6_Å": 2.78, "bonded": "O to 1 Ir; H to 1 Ir"}}, "at_the_top": {"bonds_to_the_slab_Å": {"O5–Ir(s)": [2.16], "H6–Ir(s)": [1.78]}, "own_bonds_Å": {"C1–H2": 1.1, "C1–H3": 1.11, "C1–H4": 1.11, "C1–O5": 1.42}, "bader_charge_e": -0.24, "bader_charges_e": {"C1": 0.49, "H2": -0.0, "H3": 0.0, "H4": -0.01, "O5": -0.96, "H6": 0.22}, "work_function_eV": {"the_layer_alone": 3.85, "with_it": 3.81}, "wavenumbers_cm-1": "1027i 110 130 173 240 258 356 756 993 1087 1121 1128 1387 1410 1425 2835 2916 2956", "to_the_nearest_spectators_Å": ["H2–H(l) 2.14", "H3–H(l) 2.30", "O5–H(l) 2.71"], "structure_Å": "C1 0.00 0.00 2.79; H2 1.05 -0.03 3.11; H3 -0.23 -0.97 2.30; H4 -0.64 0.13 3.68; O5 -0.22 1.09 1.91; H6 -1.48 1.04 1.30; Ir(s) 0.28 0.93 -0.19; Ir(s) -2.45 0.96 -0.19; H(l) 3.03 -0.40 2.38; H(l) -1.40 -2.95 2.47; H(l) -1.07 3.63 2.28"}}, "notes": ["CH3OH* is bound differently on the clean face (O to 1 Ir), so the two faces' values are of unlike states.", "Some of the clean face's values are from a cell of another width.", "In RPBE the reactant lies above the free molecule at this structure, so barriers and rates from that state mean little there."], "doubts": ["The barrier to getting through the layer from the gas has no estimate here, and may be what limits this step."], "run_times": ["a search for a fragment's layers with the learned potential PET-MAD (262 atoms): 4,219 s on 16 vCPUs (AMD EPYC).", "anneals by molecular dynamics, and relaxations with a learned potential, and not DFT (198 atoms): 129 s on one shared H100.", "relaxations with a learned potential, and not DFT (198 atoms): 2 s on one shared H100.", "rev-vdW-DF2 relaxation of a slab in our DFT code, 4 runs (198 atoms): 288 to 540 s each on 16 vCPUs (AMD EPYC).", "a run of our DFT code that needed more memory, 2 runs (198 atoms): 354 to 375 s each on 16 vCPUs (AMD EPYC).", "rev-vdW-DF2 single point on a slab in our DFT code, with a search for lower electronic states, 3 runs (198 to 204 atoms): 750 to 1,034 s each on 32 vCPUs (AMD EPYC).", "a search for a fragment's poses with the learned potential PET-MAD (156 atoms): 362 s on 16 vCPUs (AMD EPYC).", "a search for a step's saddles with the learned potential PET-MAD, 2 runs (156 to 204 atoms): 1,888 to 2,024 s each on 16 vCPUs (AMD EPYC, Intel Xeon).", "a search for a fragment's poses among spectators with the learned potential PET-MAD (204 atoms): 919 s on 16 vCPUs (AMD EPYC).", "rev-vdW-DF2 search for a saddle and its ends in our DFT code, with the learned potential PET-MAD choosing the steps (204 atoms): 2,689 s on 16 vCPUs (AMD EPYC).", "r²SCAN+rVV10 single point on a slab in our DFT code, with a search for lower electronic states (198 atoms): 1,107 s on 16 vCPUs (AMD EPYC).", "optB88-vdW single point on a slab in our DFT code, with a search for lower electronic states (198 atoms): 340 s on 16 vCPUs (AMD EPYC).", "RPBE single point on a slab in our DFT code, with a search for lower electronic states (198 atoms): 311 s on 16 vCPUs (AMD EPYC).", "rev-vdW-DF2 single point on a slab in our DFT code, with a search for lower electronic states (198 atoms): 130 s on 16 vCPUs (AMD EPYC).", "r²SCAN+rVV10 single point on a slab in our DFT code, with a search for lower electronic states (204 atoms): 703 s on 32 vCPUs (Intel Xeon).", "optB88-vdW single point on a slab in our DFT code, with a search for lower electronic states (204 atoms): 120 s on 32 vCPUs (AMD EPYC).", "RPBE single point on a slab in our DFT code, with a search for lower electronic states (204 atoms): 122 s on 32 vCPUs (AMD EPYC).", "rev-vdW-DF2 force constants of an adsorbate by finite differences in our DFT code (204 atoms): 4,116 s on 16 vCPUs (Intel Xeon)."]}